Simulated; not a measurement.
{"material": "amorphous Zr₀.₇P₀.₃O₁.₈₄N₀.₂ on 4H-SiC", "family": "amorphous insulators on GaN and silicon carbide", "design": {"channel": "4H-SiC", "host": "Zr", "guest": "P", "share": 0.3, "nitrogen": 0.1}, "what": "one periodic stack of amorphous Zr₀.₇P₀.₃O₁.₈₄N₀.₂ and 4H-SiC(0001), with two interfaces", "formula": "Zr23C120H24N8O71P10Si120", "method": "Quenched from the melt with the learned potential PET-MAD, and partly relaxed in r²SCAN with the channel's inner planes held. The barriers use this stack's line-up, HSE06 edges for the channel, and dielectric-dependent PBE0 edges for the vibrating glass. The channel is two mirrored halves, whose backs are capped with hydrogen and face each other across a gap.", "check_against_measurements": {"summary": "Barriers for holes were compared with 18 photoemission values from three groups, mostly of simple oxides on GaN. A change of insulator within one group's values was 0.63 eV off, against 1.03 eV for predicting no change, but among the metal oxides alone it was hardly better than predicting no change. Barriers for electrons failed the same check (1.6 eV off, no better than no change), and oxynitrides, the interface's own dipole and the other properties are unchecked.", "properties": {"barrier for holes": {"bar": "missed, with an error in a change of 0.63 eV, where 0.5 was allowed and predicting no change gives 1.03", "least_change_taken_as_resolved": "0.65 eV"}}, "failed": {"barrier for electrons": "an error in a change of 1.63 eV, against a bar of 0.50 and 1.60 for predicting no change"}}, "known_limit": "Against 12 measured cases on GaN and SiC, ten of this method's conduction edges were within about 0.8 eV, as often high as low. MgO's was about 3 eV too low, and that of an oxide of Al and Ti 1.5 eV too high. So a change in the barrier for electrons between insulators was no better than predicting none.", "caveats": ["By our own rule, a cell is partly crystallised if its cations' strongest Bragg peak is over half a perfect crystal's. Glassy ones have 0.15 to 0.4 of it, and some lie between.", "The hybrid's gaps of these glasses can miss those of real films by about 2 eV either way. Silica's is 9.9 eV against a measured 8.9 (Afanas'ev and Stesmans, 2000), and MgO's barriers on GaN are 2.3 eV for holes and 0.1 for electrons, against a measured 1.2 and 2.8 (Supardan and colleagues, 2019)."], "quench_ps": 13.8, "partly_crystallised": false, "strongest_bragg_peak_of_the_cations": 0.3, "barriers_ev": {"electrons": 1.091, "holes": 1.736}, "r2scan_gap_at_one_k_point_ev": 0.008, "largest_force_left_ev_angstrom": 0.096, "structure_from_learned_potential": {"lattice_angstrom": [[9.228, 5.328, 0.0], [-9.228, 5.328, 0.0], [0.0, 0.0, 44.592]], "sites_fractional": [["Si", 0.998, 0.4983, 0.6126], ["Si", 0.1653, 0.8355, 0.614], ["Si", 0.9969, 0.0016, 0.6158], ["Si", 0.1658, 0.3346, 0.6144], ["Si", 0.3296, 0.667, 0.6145], ["Si", 0.3327, 0.1648, 0.6153], ["Si", 0.4987, 0.5001, 0.6153], ["Si", 0.6663, 0.8308, 0.6165], ["Si", 0.4985, 0.0007, 0.6149], ["Si", 0.6709, 0.3385, 0.6162], ["Si", 0.8386, 0.6687, 0.6129], ["Si", 0.8314, 0.1662, 0.6141], ["C", 0.1648, 0.6677, 0.5997], ["C", 0.3335, 0.0012, 0.5999], ["C", 0.167, 0.1676, 0.6012], ["C", 0.333, 0.501, 0.6004], ["C", 0.5002, 0.833, 0.6016], ["C", 0.5, 0.3334, 0.6017], ["C", 0.6663, 0.6659, 0.6013], ["C", 0.8294, 0.9977, 0.6004], ["C", 0.6653, 0.1686, 0.6011], ["C", 0.8333, 0.4997, 0.5989], ["C", 0.0012, 0.8382, 0.5998], ["C", 0.9995, 0.3317, 0.5997], ["Si", 0.1663, 0.6671, 0.558], ["Si", 0.3334, 0.0005, 0.5581], ["Si", 0.1666, 0.1666, 0.5587], ["Si", 0.3333, 0.5001, 0.5583], ["Si", 0.5005, 0.8334, 0.5588], ["Si", 0.5001, 0.3332, 0.5589], ["Si", 0.6663, 0.6667, 0.5586], ["Si", 0.8322, 0.999, 0.5585], ["Si", 0.6662, 0.1672, 0.5587], ["Si", 0.833, 0.4995, 0.5576], ["Si", 0.0004, 0.8347, 0.5581], ["Si", 0.9999, 0.3327, 0.5579], ["C", 0.1667, 0.5, 0.5441], ["C", 0.3333, 0.8333, 0.5441], ["C", 0.1667, 1.0, 0.5441], ["C", 0.3333, 0.3333, 0.5441], ["C", 0.5, 0.6667, 0.5441], ["C", 0.5, 0.1667, 0.5441], ["C", 0.6667, 0.5, 0.5441], ["C", 0.8333, 0.8333, 0.5441], ["C", 0.6667, 1.0, 0.5441], ["C", 0.8333, 0.3333, 0.5441], ["C", 0.0, 0.6667, 0.5441], ["C", 0.0, 0.1667, 0.5441], ["Si", 0.1667, 0.5, 0.5016], ["Si", 0.3333, 0.8333, 0.5016], ["Si", 0.1667, 1.0, 0.5016], ["Si", 0.3333, 0.3333, 0.5016], ["Si", 0.5, 0.6667, 0.5016], ["Si", 0.5, 0.1667, 0.5016], ["Si", 0.6667, 0.5, 0.5016], ["Si", 0.8333, 0.8333, 0.5016], ["Si", 0.6667, 1.0, 0.5016], ["Si", 0.8333, 0.3333, 0.5016], ["Si", 0.0, 0.6667, 0.5016], ["Si", 0.0, 0.1667, 0.5016], ["C", 0.1667, 0.6667, 0.4875], ["C", 0.3333, 0.0, 0.4875], ["C", 0.1667, 0.1667, 0.4875], ["C", 0.3333, 0.5, 0.4875], ["C", 0.5, 0.8333, 0.4875], ["C", 0.5, 0.3333, 0.4875], ["C", 0.6667, 0.6667, 0.4875], ["C", 0.8333, 0.0, 0.4875], ["C", 0.6667, 0.1667, 0.4875], ["C", 0.8333, 0.5, 0.4875], ["C", 0.0, 0.8333, 0.4875], ["C", 0.0, 0.3333, 0.4875], ["Si", 0.1667, 0.6667, 0.4451], ["Si", 0.3333, 0.0, 0.4451], ["Si", 0.1667, 0.1667, 0.4451], ["Si", 0.3333, 0.5, 0.4451], ["Si", 0.5, 0.8333, 0.4451], ["Si", 0.5, 0.3333, 0.4451], ["Si", 0.6667, 0.6667, 0.4451], ["Si", 0.8333, 0.0, 0.4451], ["Si", 0.6667, 0.1667, 0.4451], ["Si", 0.8333, 0.5, 0.4451], ["Si", 0.0, 0.8333, 0.4451], ["Si", 0.0, 0.3333, 0.4451], ["C", 1.0, 0.5, 0.4312], ["C", 0.1667, 0.8333, 0.4312], ["C", 0.0, 0.0, 0.4312], ["C", 0.1667, 0.3333, 0.4312], ["C", 0.3333, 0.6667, 0.4312], ["C", 0.3333, 0.1667, 0.4312], ["C", 0.5, 0.5, 0.4312], ["C", 0.6667, 0.8333, 0.4312], ["C", 0.5, 1.0, 0.4312], ["C", 0.6667, 0.3333, 0.4312], ["C", 0.8333, 0.6667, 0.4312], ["C", 0.8333, 0.1667, 0.4312], ["Si", 1.0, 0.5, 0.3887], ["Si", 0.1667, 0.8333, 0.3887], ["Si", 0.0, 0.0, 0.3887], ["Si", 0.1667, 0.3333, 0.3887], ["Si", 0.3333, 0.6667, 0.3887], ["Si", 0.3333, 0.1667, 0.3887], ["Si", 0.5, 0.5, 0.3887], ["Si", 0.6667, 0.8333, 0.3887], ["Si", 0.5, 1.0, 0.3887], ["Si", 0.6667, 0.3333, 0.3887], ["Si", 0.8333, 0.6667, 0.3887], ["Si", 0.8333, 0.1667, 0.3887], ["C", 0.1667, 0.6667, 0.3746], ["C", 0.3333, 0.0, 0.3746], ["C", 0.1667, 0.1667, 0.3746], ["C", 0.3333, 0.5, 0.3746], ["C", 0.5, 0.8333, 0.3746], ["C", 0.5, 0.3333, 0.3746], ["C", 0.6667, 0.6667, 0.3746], ["C", 0.8333, 0.0, 0.3746], ["C", 0.6667, 0.1667, 0.3746], ["C", 0.8333, 0.5, 0.3746], ["C", 0.0, 0.8333, 0.3746], ["C", 0.0, 0.3333, 0.3746], ["H", 0.1667, 0.6667, 0.3506], ["H", 0.3333, 0.0, 0.3506], ["H", 0.1667, 0.1667, 0.3506], ["H", 0.3333, 0.5, 0.3506], ["H", 0.5, 0.8333, 0.3506], ["H", 0.5, 0.3333, 0.3506], ["H", 0.6667, 0.6667, 0.3506], ["H", 0.8333, 0.0, 0.3506], ["H", 0.6667, 0.1667, 0.3506], ["H", 0.8333, 0.5, 0.3506], ["H", 0.0, 0.8333, 0.3506], ["H", 0.0, 0.3333, 0.3506], ["Si", 0.9993, 0.5031, 0.9985], ["Si", 0.1618, 0.832, 0.0003], ["Si", 0.9987, 0.9984, 0.9996], ["Si", 0.165, 0.3347, 0.0012], ["Si", 0.3321, 0.6699, 0.9987], ["Si", 0.3305, 0.1645, 0.9988], ["Si", 0.4992, 0.5002, 0.9996], ["Si", 0.6589, 0.8362, 0.998], ["Si", 0.4985, 0.0008, 0.9998], ["Si", 0.6638, 0.3339, 0.0005], ["Si", 0.8285, 0.6653, 0.9983], ["Si", 0.8365, 0.1721, 0.0017], ["C", 0.1646, 0.6667, 0.0136], ["C", 0.3307, 0.9998, 0.0139], ["C", 0.1649, 0.1663, 0.014], ["C", 0.3332, 0.5022, 0.0135], ["C", 0.4961, 0.834, 0.0147], ["C", 0.4964, 0.3323, 0.0142], ["C", 0.6641, 0.6692, 0.0129], ["C", 0.832, 0.0015, 0.0134], ["C", 0.6671, 0.1681, 0.0138], ["C", 0.8325, 0.5012, 0.0136], ["C", 0.995, 0.8314, 0.0141], ["C", 0.0003, 0.3378, 0.0151], ["Si", 0.1663, 0.6665, 0.056], ["Si", 0.3328, 0.9999, 0.0561], ["Si", 0.1665, 0.1664, 0.0563], ["Si", 0.3338, 0.5008, 0.0561], ["Si", 0.4992, 0.8331, 0.0563], ["Si", 0.4991, 0.3331, 0.0563], ["Si", 0.6663, 0.6673, 0.0556], ["Si", 0.833, 0.9999, 0.056], ["Si", 0.6667, 0.1667, 0.0564], ["Si", 0.8337, 0.5006, 0.056], ["Si", 0.9987, 0.8327, 0.0562], ["Si", 0.0001, 0.3344, 0.0569], ["C", 0.1667, 0.5, 0.0705], ["C", 0.3333, 0.8333, 0.0705], ["C", 0.1667, 1.0, 0.0705], ["C", 0.3333, 0.3333, 0.0705], ["C", 0.5, 0.6667, 0.0705], ["C", 0.5, 0.1667, 0.0705], ["C", 0.6667, 0.5, 0.0705], ["C", 0.8333, 0.8333, 0.0705], ["C", 0.6667, 1.0, 0.0705], ["C", 0.8333, 0.3333, 0.0705], ["C", 0.0, 0.6667, 0.0705], ["C", 0.0, 0.1667, 0.0705], ["Si", 0.1667, 0.5, 0.1129], ["Si", 0.3333, 0.8333, 0.1129], ["Si", 0.1667, 1.0, 0.1129], ["Si", 0.3333, 0.3333, 0.1129], ["Si", 0.5, 0.6667, 0.1129], ["Si", 0.5, 0.1667, 0.1129], ["Si", 0.6667, 0.5, 0.1129], ["Si", 0.8333, 0.8333, 0.1129], ["Si", 0.6667, 1.0, 0.1129], ["Si", 0.8333, 0.3333, 0.1129], ["Si", 0.0, 0.6667, 0.1129], ["Si", 0.0, 0.1667, 0.1129], ["C", 0.1667, 0.6667, 0.1271], ["C", 0.3333, 0.0, 0.1271], ["C", 0.1667, 0.1667, 0.1271], ["C", 0.3333, 0.5, 0.1271], ["C", 0.5, 0.8333, 0.1271], ["C", 0.5, 0.3333, 0.1271], ["C", 0.6667, 0.6667, 0.1271], ["C", 0.8333, 0.0, 0.1271], ["C", 0.6667, 0.1667, 0.1271], ["C", 0.8333, 0.5, 0.1271], ["C", 0.0, 0.8333, 0.1271], ["C", 0.0, 0.3333, 0.1271], ["Si", 0.1667, 0.6667, 0.1694], ["Si", 0.3333, 0.0, 0.1694], ["Si", 0.1667, 0.1667, 0.1694], ["Si", 0.3333, 0.5, 0.1694], ["Si", 0.5, 0.8333, 0.1694], ["Si", 0.5, 0.3333, 0.1694], ["Si", 0.6667, 0.6667, 0.1694], ["Si", 0.8333, 0.0, 0.1694], ["Si", 0.6667, 0.1667, 0.1694], ["Si", 0.8333, 0.5, 0.1694], ["Si", 0.0, 0.8333, 0.1694], ["Si", 0.0, 0.3333, 0.1694], ["C", 1.0, 0.5, 0.1834], ["C", 0.1667, 0.8333, 0.1834], ["C", 0.0, 0.0, 0.1834], ["C", 0.1667, 0.3333, 0.1834], ["C", 0.3333, 0.6667, 0.1834], ["C", 0.3333, 0.1667, 0.1834], ["C", 0.5, 0.5, 0.1834], ["C", 0.6667, 0.8333, 0.1834], ["C", 0.5, 1.0, 0.1834], ["C", 0.6667, 0.3333, 0.1834], ["C", 0.8333, 0.6667, 0.1834], ["C", 0.8333, 0.1667, 0.1834], ["Si", 1.0, 0.5, 0.2259], ["Si", 0.1667, 0.8333, 0.2259], ["Si", 0.0, 0.0, 0.2259], ["Si", 0.1667, 0.3333, 0.2259], ["Si", 0.3333, 0.6667, 0.2259], ["Si", 0.3333, 0.1667, 0.2259], ["Si", 0.5, 0.5, 0.2259], ["Si", 0.6667, 0.8333, 0.2259], ["Si", 0.5, 1.0, 0.2259], ["Si", 0.6667, 0.3333, 0.2259], ["Si", 0.8333, 0.6667, 0.2259], ["Si", 0.8333, 0.1667, 0.2259], ["C", 0.1667, 0.6667, 0.24], ["C", 0.3333, 0.0, 0.24], ["C", 0.1667, 0.1667, 0.24], ["C", 0.3333, 0.5, 0.24], ["C", 0.5, 0.8333, 0.24], ["C", 0.5, 0.3333, 0.24], ["C", 0.6667, 0.6667, 0.24], ["C", 0.8333, 0.0, 0.24], ["C", 0.6667, 0.1667, 0.24], ["C", 0.8333, 0.5, 0.24], ["C", 0.0, 0.8333, 0.24], ["C", 0.0, 0.3333, 0.24], ["H", 0.1667, 0.6667, 0.264], ["H", 0.3333, 0.0, 0.264], ["H", 0.1667, 0.1667, 0.264], ["H", 0.3333, 0.5, 0.264], ["H", 0.5, 0.8333, 0.264], ["H", 0.5, 0.3333, 0.264], ["H", 0.6667, 0.6667, 0.264], ["H", 0.8333, 0.0, 0.264], ["H", 0.6667, 0.1667, 0.264], ["H", 0.8333, 0.5, 0.264], ["H", 0.0, 0.8333, 0.264], ["H", 0.0, 0.3333, 0.264], ["O", 0.1371, 0.9118, 0.7153], ["N", 0.6298, 0.9136, 0.7732], ["O", 0.6, 0.7863, 0.8393], ["O", 0.9951, 0.4879, 0.6489], ["O", 0.7411, 0.0973, 0.8418], ["N", 0.0022, 0.4844, 0.9596], ["Zr", 0.5629, 0.6084, 0.6942], ["Zr", 0.0166, 0.5329, 0.9035], ["O", 0.666, 0.9971, 0.7067], ["O", 0.3474, 0.8319, 0.8416], ["O", 0.0808, 0.6074, 0.803], ["N", 0.648, 0.8535, 0.9605], ["Zr", 0.323, 0.3228, 0.9379], ["O", 0.93, 0.0738, 0.7971], ["N", 0.153, 0.3384, 0.9624], ["N", 0.2832, 0.5532, 0.8223], ["O", 0.9473, 0.6946, 0.7537], ["Zr", 0.452, 0.8446, 0.9338], ["O", 0.5445, 0.7195, 0.7328], ["Zr", 0.3803, 0.6815, 0.8607], ["O", 0.3305, 0.1616, 0.6528], ["O", 0.6092, 0.1436, 0.7624], ["O", 0.1492, 0.1517, 0.9128], ["P", 0.014, 0.3461, 0.9506], ["O", 0.9351, 0.6792, 0.8978], ["Zr", 0.8747, 0.507, 0.8271], ["O", 0.7902, 0.3276, 0.8051], ["O", 0.0688, 0.021, 0.7572], ["O", 0.6702, 0.8253, 0.6542], ["O", 0.8126, 0.6442, 0.962], ["P", 0.3646, 0.2234, 0.7985], ["O", 0.2195, 0.6168, 0.8929], ["O", 0.1819, 0.1611, 0.7109], ["O", 0.9963, 0.3233, 0.7028], ["O", 0.7408, 0.072, 0.9047], ["O", 0.0344, 0.7305, 0.8466], ["O", 0.973, 0.0943, 0.8679], ["O", 0.3287, 0.8143, 0.7106], ["O", 0.9246, 0.9624, 0.7111], ["O", 0.9311, 0.4266, 0.8635], ["Zr", 0.7445, 0.2268, 0.8785], ["P", 0.6156, 0.7645, 0.7646], ["O", 0.4948, 0.4845, 0.9626], ["O", 0.655, 0.3359, 0.9644], ["Zr", 0.6856, 0.478, 0.9341], ["O", 0.4692, 0.5233, 0.8618], ["P", 0.1386, 0.4892, 0.8061], ["O", 0.3273, 0.9224, 0.9158], ["O", 0.8041, 0.6365, 0.801], ["O", 0.5446, 0.6387, 0.7863], ["O", 0.3233, 0.4959, 0.6983], ["Zr", 0.8458, 0.5287, 0.6786], ["Zr", 0.6118, 0.6093, 0.8293], ["N", 0.3649, 0.0994, 0.8166], ["Zr", 0.4704, 0.3148, 0.8617], ["Zr", 0.5758, 0.2883, 0.7378], ["O", 0.687, 0.4732, 0.8483], ["Zr", 0.2365, 0.8744, 0.8142], ["O", 0.0542, 0.6246, 0.6966], ["O", 0.49, 0.4977, 0.6522], ["O", 0.4545, 0.3708, 0.8144], ["O", 0.8054, 0.3752, 0.7215], ["O", 0.1759, 0.8489, 0.65], ["Zr", 0.7379, 0.9235, 0.8706], ["O", 0.8602, 0.6691, 0.6483], ["P", 0.9378, 0.3555, 0.7317], ["O", 0.4071, 0.2424, 0.7651], ["O", 0.4897, 0.3754, 0.9082], ["O", 0.9945, 0.9899, 0.9629], ["O", 0.81, 0.8627, 0.9066], ["O", 0.6936, 0.3638, 0.6522], ["N", 0.0917, 0.9408, 0.8829], ["O", 0.529, 0.8103, 0.8941], ["O", 0.1462, 0.8273, 0.9641], ["O", 0.2874, 0.851, 0.7696], ["P", 0.7993, 0.6453, 0.7667], ["O", 0.7729, 0.7757, 0.7594], ["O", 0.3359, 0.6809, 0.9623], ["O", 0.1722, 0.3461, 0.6515], ["O", 0.8264, 0.1596, 0.6502], ["O", 0.4948, 0.3895, 0.7056], ["Zr", 0.8164, 0.0113, 0.6778], ["O", 0.8324, 0.7787, 0.8559], ["Zr", 0.1912, 0.9707, 0.932], ["Zr", 0.1619, 0.5217, 0.6797], ["O", 0.0643, 0.5014, 0.7442], ["O", 0.8931, 0.2376, 0.7549], ["O", 0.4999, 0.0045, 0.9639], ["O", 0.2439, 0.2081, 0.8621], ["O", 0.8709, 0.1971, 0.9635], ["Zr", 0.3106, 0.3103, 0.6811], ["O", 0.5507, 0.1912, 0.8731], ["O", 0.7471, 0.6257, 0.7], ["O", 0.6807, 0.5019, 0.7555], ["O", 0.4667, 0.1077, 0.7124], ["N", 0.3156, 0.1587, 0.9602], ["Zr", 0.1394, 0.7231, 0.7388], ["O", 0.201, 0.2049, 0.7962], ["O", 0.0047, 0.3321, 0.9164], ["O", 0.9832, 0.0101, 0.6515], ["O", 0.0637, 0.9356, 0.8079], ["P", 0.0583, 0.0554, 0.7916], ["Zr", 0.3297, 0.9622, 0.6802], ["Zr", 0.8251, 0.9865, 0.9385], ["O", 0.4837, 0.997, 0.6512], ["P", 0.0741, 0.0104, 0.7225], ["O", 0.3115, 0.6585, 0.6507], ["Zr", 0.5202, 0.9557, 0.7374], ["P", 0.1088, 0.0997, 0.8791], ["O", 0.7817, 0.3945, 0.9103], ["Zr", 0.7611, 0.1303, 0.794], ["P", 0.9678, 0.7851, 0.8707]]}, "structure_after_r2scan": {"lattice_angstrom": [[9.228, 5.328, 0.0], [-9.228, 5.328, 0.0], [0.0, 0.0, 44.592]], "sites_fractional": [["Si", 0.0005, 0.499, 0.6127], ["Si", 0.1681, 0.836, 0.6143], ["Si", 0.9995, 0.0022, 0.6158], ["Si", 0.1684, 0.3354, 0.6145], ["Si", 0.3324, 0.6679, 0.6144], ["Si", 0.3354, 0.1652, 0.6153], ["Si", 0.5015, 0.5011, 0.6154], ["Si", 0.6682, 0.8311, 0.6166], ["Si", 0.5014, 0.0013, 0.6149], ["Si", 0.6734, 0.3395, 0.6165], ["Si", 0.8408, 0.6695, 0.6132], ["Si", 0.8337, 0.1669, 0.6145], ["C", 0.1665, 0.6679, 0.5999], ["C", 0.3353, 0.0012, 0.6001], ["C", 0.1688, 0.1678, 0.6014], ["C", 0.3352, 0.5015, 0.6005], ["C", 0.5022, 0.8335, 0.6016], ["C", 0.5019, 0.3337, 0.6019], ["C", 0.6684, 0.6662, 0.6014], ["C", 0.8311, 0.9981, 0.6006], ["C", 0.6673, 0.1692, 0.6013], ["C", 0.8352, 0.5004, 0.5992], ["C", 0.0031, 0.8382, 0.6], ["C", 0.0012, 0.3318, 0.6], ["Si", 0.1668, 0.6673, 0.5581], ["Si", 0.3339, 0.0007, 0.5582], ["Si", 0.1672, 0.1669, 0.5587], ["Si", 0.3339, 0.5004, 0.5584], ["Si", 0.501, 0.8337, 0.5588], ["Si", 0.5007, 0.3335, 0.559], ["Si", 0.6669, 0.667, 0.5587], ["Si", 0.8328, 0.9993, 0.5585], ["Si", 0.6669, 0.1677, 0.5587], ["Si", 0.8335, 0.4999, 0.5578], ["Si", 0.0011, 0.8349, 0.5582], ["Si", 0.0004, 0.3329, 0.558], ["C", 0.1667, 0.5, 0.5441], ["C", 0.3333, 0.8333, 0.5441], ["C", 0.1667, 1.0, 0.5441], ["C", 0.3333, 0.3333, 0.5441], ["C", 0.5, 0.6667, 0.5441], ["C", 0.5, 0.1667, 0.5441], ["C", 0.6667, 0.5, 0.5441], ["C", 0.8333, 0.8333, 0.5441], ["C", 0.6667, 1.0, 0.5441], ["C", 0.8333, 0.3333, 0.5441], ["C", 0.0, 0.6667, 0.5441], ["C", 0.0, 0.1667, 0.5441], ["Si", 0.1667, 0.5, 0.5016], ["Si", 0.3333, 0.8333, 0.5016], ["Si", 0.1667, 1.0, 0.5016], ["Si", 0.3333, 0.3333, 0.5016], ["Si", 0.5, 0.6667, 0.5016], ["Si", 0.5, 0.1667, 0.5016], ["Si", 0.6667, 0.5, 0.5016], ["Si", 0.8333, 0.8333, 0.5016], ["Si", 0.6667, 1.0, 0.5016], ["Si", 0.8333, 0.3333, 0.5016], ["Si", 0.0, 0.6667, 0.5016], ["Si", 0.0, 0.1667, 0.5016], ["C", 0.1667, 0.6667, 0.4875], ["C", 0.3333, 0.0, 0.4875], ["C", 0.1667, 0.1667, 0.4875], ["C", 0.3333, 0.5, 0.4875], ["C", 0.5, 0.8333, 0.4875], ["C", 0.5, 0.3333, 0.4875], ["C", 0.6667, 0.6667, 0.4875], ["C", 0.8333, 0.0, 0.4875], ["C", 0.6667, 0.1667, 0.4875], ["C", 0.8333, 0.5, 0.4875], ["C", 0.0, 0.8333, 0.4875], ["C", 0.0, 0.3333, 0.4875], ["Si", 0.1667, 0.6667, 0.4451], ["Si", 0.3333, 0.0, 0.4451], ["Si", 0.1667, 0.1667, 0.4451], ["Si", 0.3333, 0.5, 0.4451], ["Si", 0.5, 0.8333, 0.4451], ["Si", 0.5, 0.3333, 0.4451], ["Si", 0.6667, 0.6667, 0.4451], ["Si", 0.8333, 0.0, 0.4451], ["Si", 0.6667, 0.1667, 0.4451], ["Si", 0.8333, 0.5, 0.4451], ["Si", 0.0, 0.8333, 0.4451], ["Si", 0.0, 0.3333, 0.4451], ["C", 1.0, 0.5, 0.4312], ["C", 0.1667, 0.8333, 0.4312], ["C", 0.0, 0.0, 0.4312], ["C", 0.1667, 0.3333, 0.4312], ["C", 0.3333, 0.6667, 0.4312], ["C", 0.3333, 0.1667, 0.4312], ["C", 0.5, 0.5, 0.4312], ["C", 0.6667, 0.8333, 0.4312], ["C", 0.5, 1.0, 0.4312], ["C", 0.6667, 0.3333, 0.4312], ["C", 0.8333, 0.6667, 0.4312], ["C", 0.8333, 0.1667, 0.4312], ["Si", 1.0, 0.5, 0.3887], ["Si", 0.1667, 0.8333, 0.3887], ["Si", 0.0, 0.0, 0.3887], ["Si", 0.1667, 0.3333, 0.3887], ["Si", 0.3333, 0.6667, 0.3887], ["Si", 0.3333, 0.1667, 0.3887], ["Si", 0.5, 0.5, 0.3887], ["Si", 0.6667, 0.8333, 0.3887], ["Si", 0.5, 1.0, 0.3887], ["Si", 0.6667, 0.3333, 0.3887], ["Si", 0.8333, 0.6667, 0.3887], ["Si", 0.8333, 0.1667, 0.3887], ["C", 0.1667, 0.6667, 0.3746], ["C", 0.3333, 0.0, 0.3746], ["C", 0.1667, 0.1667, 0.3746], ["C", 0.3333, 0.5, 0.3746], ["C", 0.5, 0.8333, 0.3746], ["C", 0.5, 0.3333, 0.3746], ["C", 0.6667, 0.6667, 0.3746], ["C", 0.8333, 0.0, 0.3746], ["C", 0.6667, 0.1667, 0.3746], ["C", 0.8333, 0.5, 0.3746], ["C", 0.0, 0.8333, 0.3746], ["C", 0.0, 0.3333, 0.3746], ["H", 0.1667, 0.6667, 0.3506], ["H", 0.3333, 0.0, 0.3506], ["H", 0.1667, 0.1667, 0.3506], ["H", 0.3333, 0.5, 0.3506], ["H", 0.5, 0.8333, 0.3506], ["H", 0.5, 0.3333, 0.3506], ["H", 0.6667, 0.6667, 0.3506], ["H", 0.8333, 0.0, 0.3506], ["H", 0.6667, 0.1667, 0.3506], ["H", 0.8333, 0.5, 0.3506], ["H", 0.0, 0.8333, 0.3506], ["H", 0.0, 0.3333, 0.3506], ["Si", 0.001, 0.5019, 0.9988], ["Si", 0.1622, 0.8302, 0.0], ["Si", 0.9993, 0.997, 0.9998], ["Si", 0.1663, 0.333, 0.0014], ["Si", 0.332, 0.6674, 0.9993], ["Si", 0.3309, 0.1626, 0.9987], ["Si", 0.4987, 0.4976, 0.9998], ["Si", 0.6593, 0.8336, 0.9982], ["Si", 0.4994, 0.998, 0.9994], ["Si", 0.6641, 0.3313, 0.0007], ["Si", 0.8292, 0.6636, 0.9984], ["Si", 0.8375, 0.1712, 0.0017], ["C", 0.165, 0.6658, 0.0138], ["C", 0.3311, 0.9976, 0.0136], ["C", 0.1651, 0.1644, 0.0141], ["C", 0.3336, 0.5003, 0.0138], ["C", 0.496, 0.8317, 0.0149], ["C", 0.4969, 0.3302, 0.0142], ["C", 0.664, 0.6663, 0.013], ["C", 0.832, 0.9998, 0.0132], ["C", 0.6671, 0.1656, 0.0136], ["C", 0.8326, 0.4991, 0.0136], ["C", 0.9954, 0.8298, 0.0139], ["C", 0.0008, 0.336, 0.0153], ["Si", 0.1664, 0.6665, 0.0561], ["Si", 0.3332, 0.9997, 0.056], ["Si", 0.1668, 0.1662, 0.0563], ["Si", 0.3339, 0.5006, 0.0562], ["Si", 0.4995, 0.833, 0.0564], ["Si", 0.4991, 0.3326, 0.0563], ["Si", 0.6663, 0.6671, 0.0558], ["Si", 0.8331, 0.9998, 0.056], ["Si", 0.6668, 0.1663, 0.0563], ["Si", 0.8339, 0.5005, 0.056], ["Si", 0.9989, 0.8324, 0.0561], ["Si", 0.0004, 0.3344, 0.0569], ["C", 0.1667, 0.5, 0.0705], ["C", 0.3333, 0.8333, 0.0705], ["C", 0.1667, 1.0, 0.0705], ["C", 0.3333, 0.3333, 0.0705], ["C", 0.5, 0.6667, 0.0705], ["C", 0.5, 0.1667, 0.0705], ["C", 0.6667, 0.5, 0.0705], ["C", 0.8333, 0.8333, 0.0705], ["C", 0.6667, 1.0, 0.0705], ["C", 0.8333, 0.3333, 0.0705], ["C", 0.0, 0.6667, 0.0705], ["C", 0.0, 0.1667, 0.0705], ["Si", 0.1667, 0.5, 0.1129], ["Si", 0.3333, 0.8333, 0.1129], ["Si", 0.1667, 1.0, 0.1129], ["Si", 0.3333, 0.3333, 0.1129], ["Si", 0.5, 0.6667, 0.1129], ["Si", 0.5, 0.1667, 0.1129], ["Si", 0.6667, 0.5, 0.1129], ["Si", 0.8333, 0.8333, 0.1129], ["Si", 0.6667, 1.0, 0.1129], ["Si", 0.8333, 0.3333, 0.1129], ["Si", 0.0, 0.6667, 0.1129], ["Si", 0.0, 0.1667, 0.1129], ["C", 0.1667, 0.6667, 0.1271], ["C", 0.3333, 0.0, 0.1271], ["C", 0.1667, 0.1667, 0.1271], ["C", 0.3333, 0.5, 0.1271], ["C", 0.5, 0.8333, 0.1271], ["C", 0.5, 0.3333, 0.1271], ["C", 0.6667, 0.6667, 0.1271], ["C", 0.8333, 0.0, 0.1271], ["C", 0.6667, 0.1667, 0.1271], ["C", 0.8333, 0.5, 0.1271], ["C", 0.0, 0.8333, 0.1271], ["C", 0.0, 0.3333, 0.1271], ["Si", 0.1667, 0.6667, 0.1694], ["Si", 0.3333, 0.0, 0.1694], ["Si", 0.1667, 0.1667, 0.1694], ["Si", 0.3333, 0.5, 0.1694], ["Si", 0.5, 0.8333, 0.1694], ["Si", 0.5, 0.3333, 0.1694], ["Si", 0.6667, 0.6667, 0.1694], ["Si", 0.8333, 0.0, 0.1694], ["Si", 0.6667, 0.1667, 0.1694], ["Si", 0.8333, 0.5, 0.1694], ["Si", 0.0, 0.8333, 0.1694], ["Si", 0.0, 0.3333, 0.1694], ["C", 1.0, 0.5, 0.1834], ["C", 0.1667, 0.8333, 0.1834], ["C", 0.0, 0.0, 0.1834], ["C", 0.1667, 0.3333, 0.1834], ["C", 0.3333, 0.6667, 0.1834], ["C", 0.3333, 0.1667, 0.1834], ["C", 0.5, 0.5, 0.1834], ["C", 0.6667, 0.8333, 0.1834], ["C", 0.5, 1.0, 0.1834], ["C", 0.6667, 0.3333, 0.1834], ["C", 0.8333, 0.6667, 0.1834], ["C", 0.8333, 0.1667, 0.1834], ["Si", 1.0, 0.5, 0.2259], ["Si", 0.1667, 0.8333, 0.2259], ["Si", 0.0, 0.0, 0.2259], ["Si", 0.1667, 0.3333, 0.2259], ["Si", 0.3333, 0.6667, 0.2259], ["Si", 0.3333, 0.1667, 0.2259], ["Si", 0.5, 0.5, 0.2259], ["Si", 0.6667, 0.8333, 0.2259], ["Si", 0.5, 1.0, 0.2259], ["Si", 0.6667, 0.3333, 0.2259], ["Si", 0.8333, 0.6667, 0.2259], ["Si", 0.8333, 0.1667, 0.2259], ["C", 0.1667, 0.6667, 0.24], ["C", 0.3333, 0.0, 0.24], ["C", 0.1667, 0.1667, 0.24], ["C", 0.3333, 0.5, 0.24], ["C", 0.5, 0.8333, 0.24], ["C", 0.5, 0.3333, 0.24], ["C", 0.6667, 0.6667, 0.24], ["C", 0.8333, 0.0, 0.24], ["C", 0.6667, 0.1667, 0.24], ["C", 0.8333, 0.5, 0.24], ["C", 0.0, 0.8333, 0.24], ["C", 0.0, 0.3333, 0.24], ["H", 0.1667, 0.6667, 0.264], ["H", 0.3333, 0.0, 0.264], ["H", 0.1667, 0.1667, 0.264], ["H", 0.3333, 0.5, 0.264], ["H", 0.5, 0.8333, 0.264], ["H", 0.5, 0.3333, 0.264], ["H", 0.6667, 0.6667, 0.264], ["H", 0.8333, 0.0, 0.264], ["H", 0.6667, 0.1667, 0.264], ["H", 0.8333, 0.5, 0.264], ["H", 0.0, 0.8333, 0.264], ["H", 0.0, 0.3333, 0.264], ["O", 0.1465, 0.9152, 0.7157], ["N", 0.6411, 0.9166, 0.774], ["O", 0.6162, 0.7908, 0.8408], ["O", 0.9989, 0.4895, 0.6493], ["O", 0.7564, 0.1041, 0.8425], ["N", 0.0074, 0.4831, 0.9599], ["Zr", 0.5691, 0.612, 0.6945], ["Zr", 0.0373, 0.5471, 0.9061], ["O", 0.6737, 0.9921, 0.7076], ["O", 0.3621, 0.8184, 0.8389], ["O", 0.1024, 0.6095, 0.8019], ["N", 0.6454, 0.8454, 0.9603], ["Zr", 0.3255, 0.3218, 0.9375], ["O", 0.9467, 0.0788, 0.7977], ["N", 0.1557, 0.3351, 0.9626], ["N", 0.2353, 0.5115, 0.8352], ["O", 0.9591, 0.6993, 0.7537], ["Zr", 0.436, 0.831, 0.9324], ["O", 0.5516, 0.7153, 0.7347], ["Zr", 0.4007, 0.6823, 0.8629], ["O", 0.3355, 0.1615, 0.6529], ["O", 0.6249, 0.1498, 0.7633], ["O", 0.1508, 0.155, 0.9125], ["P", 0.0187, 0.3448, 0.9507], ["O", 0.9728, 0.7027, 0.8981], ["Zr", 0.8979, 0.5151, 0.8281], ["O", 0.8237, 0.3368, 0.8069], ["O", 0.0851, 0.033, 0.7569], ["O", 0.6737, 0.8259, 0.6544], ["O", 0.8122, 0.6423, 0.962], ["P", 0.3819, 0.2317, 0.7997], ["O", 0.2516, 0.6391, 0.8991], ["O", 0.1888, 0.1629, 0.7097], ["O", 0.006, 0.3253, 0.7032], ["O", 0.7611, 0.0819, 0.9043], ["O", 0.0592, 0.7416, 0.8457], ["O", 0.9893, 0.1028, 0.8657], ["O", 0.3379, 0.8185, 0.711], ["O", 0.9313, 0.9622, 0.7118], ["O", 0.9563, 0.4446, 0.8656], ["Zr", 0.7689, 0.2396, 0.8791], ["P", 0.6249, 0.7656, 0.7661], ["O", 0.4935, 0.4798, 0.9628], ["O", 0.656, 0.3282, 0.9644], ["Zr", 0.6863, 0.4724, 0.9349], ["O", 0.489, 0.5328, 0.8618], ["P", 0.1836, 0.518, 0.8035], ["O", 0.3263, 0.9267, 0.9162], ["O", 0.8222, 0.6386, 0.8015], ["O", 0.5552, 0.6445, 0.7892], ["O", 0.3311, 0.4988, 0.6983], ["Zr", 0.8519, 0.5311, 0.6783], ["Zr", 0.6385, 0.6189, 0.8306], ["N", 0.3852, 0.1122, 0.8196], ["Zr", 0.4877, 0.3148, 0.8615], ["Zr", 0.5865, 0.2908, 0.7374], ["O", 0.7069, 0.4762, 0.8491], ["Zr", 0.2603, 0.8883, 0.8145], ["O", 0.0615, 0.6252, 0.697], ["O", 0.4946, 0.498, 0.6525], ["O", 0.4718, 0.38, 0.8151], ["O", 0.8133, 0.3744, 0.7219], ["O", 0.1806, 0.8485, 0.6506], ["Zr", 0.7587, 0.9363, 0.8701], ["O", 0.8633, 0.6712, 0.6488], ["P", 0.9476, 0.3579, 0.7319], ["O", 0.4224, 0.2436, 0.7665], ["O", 0.4954, 0.3732, 0.9083], ["O", 0.9942, 0.9889, 0.963], ["O", 0.8298, 0.8743, 0.9064], ["O", 0.6972, 0.3654, 0.6527], ["N", 0.1145, 0.9561, 0.8809], ["O", 0.5436, 0.8194, 0.8951], ["O", 0.1465, 0.824, 0.9638], ["O", 0.2983, 0.8567, 0.7703], ["P", 0.8116, 0.6473, 0.7671], ["O", 0.7822, 0.7767, 0.7612], ["O", 0.3336, 0.6743, 0.9629], ["O", 0.1768, 0.3472, 0.6517], ["O", 0.8297, 0.1598, 0.6508], ["O", 0.5003, 0.3905, 0.7064], ["Zr", 0.8234, 0.0111, 0.6776], ["O", 0.8538, 0.7842, 0.856], ["Zr", 0.1836, 0.9674, 0.9318], ["Zr", 0.1687, 0.522, 0.6792], ["O", 0.071, 0.5044, 0.7446], ["O", 0.9067, 0.2416, 0.7555], ["O", 0.5015, 0.9929, 0.9634], ["O", 0.2631, 0.2254, 0.8632], ["O", 0.8741, 0.1961, 0.9633], ["Zr", 0.3208, 0.3142, 0.6805], ["O", 0.5726, 0.1979, 0.8747], ["O", 0.7507, 0.624, 0.7009], ["O", 0.6924, 0.5031, 0.7566], ["O", 0.4765, 0.1088, 0.713], ["N", 0.3141, 0.1562, 0.96], ["Zr", 0.1504, 0.7263, 0.7384], ["O", 0.2176, 0.2105, 0.7973], ["O", 0.0127, 0.3368, 0.9164], ["O", 0.9868, 0.009, 0.6517], ["O", 0.0826, 0.9407, 0.8069], ["P", 0.0755, 0.0617, 0.7913], ["Zr", 0.3373, 0.965, 0.6797], ["Zr", 0.8249, 0.9857, 0.939], ["O", 0.4902, 0.9981, 0.6514], ["P", 0.0831, 0.0141, 0.7222], ["O", 0.3171, 0.6609, 0.6507], ["Zr", 0.5301, 0.9591, 0.7378], ["P", 0.1247, 0.1118, 0.8782], ["O", 0.8001, 0.4115, 0.9107], ["Zr", 0.776, 0.133, 0.7937], ["P", 0.9946, 0.7985, 0.8697]]}, "definitions": "The barrier for holes is the channel's valence edge less the insulator's, and that for electrons is the insulator's conduction edge less the channel's. By our own rule, the glass's valence edge passes over one filled level for every 20 anions, which in oxides usually puts it 0.2 to 0.7 eV under the highest, and with nitrogen can put it further. Its conduction edge passes over up to as many empty levels that are spread over fewer than ten atoms.", "run_times": ["r²SCAN and HSE06 on the channel's crystal (8 atoms): 8 s on 16 vCPUs (Intel Xeon).", "melt, quench and vibrations of the glass with PET-MAD, 6 runs (101 atoms): 895 to 1,616 s each on 4 vCPUs (AMD EPYC, Intel Xeon).", "r²SCAN relaxation of the glass in the DFT code, 6 runs (101 atoms): 253 to 1,035 s each on 16 vCPUs (Intel Xeon).", "levels of the glass in the DFT code, once with HSE06 and twice with dielectric-dependent PBE0, 6 runs (101 atoms): 325 to 473 s each on 16 vCPUs (Intel Xeon).", "melt and quench of the insulator on the channel with PET-MAD, 10 runs (280 atoms): 1,413 to 1,715 s each on 16 vCPUs (AMD EPYC).", "r²SCAN relaxation of the stack in the DFT code, 10 runs (376 atoms): 266 to 658 s each on 16 vCPUs (Intel Xeon)."]}